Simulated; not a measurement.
{"formula": "Rb2Pt3S4", "space_group": "Fmmm", "property": "band gap", "method": {"name": "HSE06, without phonons or spin–orbit coupling, but for the values that name the coupling", "program": "dft", "known_error": "In our tests on nine compounds of Pd, Pt or Ir without moments, none an oxide, fluoride or chloride, HSE06 missed the measured gap by 0.3 eV on average, either way."}, "notes": ["HSE06's band edges were sought on its k-mesh, at points where the ground state's bands lie at or near their edges, and where its own levels pointed to a narrower gap. So a place that symmetry doesn't fix is usually taken from those bands, and is only rough.", "The change that spin–orbit coupling makes to the gap is from HSE06 made self-consistent with it.", "Coordinates of k are in the reciprocal axes of the conventional cell."], "structure": {"cell": {"a": 6.344, "b": 10.894, "c": 12.715}, "sites": [["Rb", "8i", 0, 0, 0.3479], ["Pt", "4a", 0, 0, 0], ["Pt", "8e", 0.25, 0.25, 0], ["S", "16m", 0, 0.1671, 0.1172]], "relaxed_in": "r²SCAN+rVV10", "starting_structure": "a measured one from the Crystallography Open Database"}, "values": {"band_gap_eV": 2.37, "gap_type": "indirect", "valence_top_at": "zone-boundary point k = (0, 1, 1)", "conduction_bottom_at": "near k = (0.42, 0, 1)", "least_direct_gap_eV": 2.55, "least_direct_gap_at": "near k = (0, 0.86, 1)", "band_gap_with_spin_orbit_eV": 2.36, "least_direct_gap_with_spin_orbit_eV": 2.55}, "ground_state": {"method": "r²SCAN+rVV10", "program": "dft", "energy_above_hull_meV_per_atom": 16, "band_gap_eV": 1.55, "band_gap_with_spin_orbit_eV": 1.53, "magnetic_order": "none"}, "run_times": {"this_property": ["HSE06 single point with band energies, 2 runs (9 atoms): 11 s (3×3×3 k-mesh, bands at 3 k-points) and 19 s (45 k-points, bands at 7 k-points) on 16 vCPUs (AMD EPYC).", "HSE06+SOC single point with band energies (9 atoms, 3×3×3 k-mesh, bands at 3 k-points): 90 s on 16 vCPUs (AMD EPYC).", "Together these used 32 vCPU-minutes."]}}